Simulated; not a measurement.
{"formula": "Pr5Ta2O12", "space_group": "C2/m", "property": "magnetic ground state among collinear orders", "method": {"name": "r²SCAN", "program": "our DFT code", "known_error": "On insulators without a U in our tests, it told rightly whether a magnet has a net moment or is an antiferromagnet in 124 of 135, missed measured ordered moments by 0.4 μB on average, and gave an order to 9 of 22 that really have none. Its competing phases and elements may have used any of our builds. Put on one zero, their energies agreed within 0.13 meV per atom in nine of ten, but about one magnetic run in fifty ended in another state."}, "notes": ["The moments are spins alone, and a site's is that within a sphere whose radius is about 0.4 of its atom's shortest bond.", "The values with spin–orbit coupling rest on a further run, with no atom moved and the spins started along c. All the others leave it out. That run, and the one without it on the same k-points, are VASP's in r²SCAN, since our DFT code can't add it with our PAW files that hold 4f electrons in the core. VASP's hold them there too.", "Pr is calculated as trivalent, with its 4f electrons held in the core, so their moment and levels are left out. Its PAW file is pslibrary's, regenerated with an added f projector that was set by agreement with VASP.", "Pr's filled 4f level can really lie above the anions' bands, and narrow the gap greatly.", "The ground state's values with spin–orbit coupling are our DFT code's without it, plus the changes that VASP finds in r²SCAN, since our DFT code can't add it with our PAW files that hold 4f electrons in the core."], "caution": "Some of these results are doubtful; see the notes after them.", "values": {"magnetic_order_without_4f_moments": "antiferromagnetic", "kind_of_order_is_decided_in_this_method": true, "net_moment_without_4f_moments_μB_per_formula_unit": 0.0, "site_moments_without_4f_moments_μB": {"Ta": [0.16, -0.16]}, "with_spin_orbit": {"sizes_of_spin_moments_without_4f_moments_μB": {"Ta": 0.16}}, "without_it_on_the_same_k_points": {"sizes_of_spin_moments_without_4f_moments_μB": {"Ta": 0.16}}, "list_of_orders": [{"order": "the ground state's order (spins opposed in all of the Ta–Ta pairs at 3.25 Å, half at 6.44 Å and all at 7.76 Å)", "energy_meV_per_magnetic_atom": -7.7}, {"order": "spins opposed in all of the Ta–Ta pairs at 3.25 Å, half at 6.44 Å and none at 7.76 Å", "energy_meV_per_magnetic_atom": -4.8}, {"order": "spins opposed in none of the Ta–Ta pairs at 3.25 Å, none at 6.44 Å and all at 7.76 Å", "energy_meV_per_magnetic_atom": -3.2}, {"order": "spins opposed in none of the Ta–Ta pairs at 3.25 Å, all at 6.44 Å and all at 7.76 Å", "energy_meV_per_magnetic_atom": -3.2}, {"order": "parallel spins", "energy_meV_per_magnetic_atom": 0}]}, "structure": {"cell": {"a": 12.887, "b": 6.08, "c": 7.756, "beta": 107.46}, "sites": [["Pr", "2a", 0, 0, 0], ["Pr", "4i", 0.3056, 0, 0.1401], ["Pr", "4i", 0.3075, 0, 0.6688], ["Ta", "4h", 0, 0.2353, 0.5], ["O", "4i", 0.001, 0, 0.6863], ["O", "4i", 0.4991, 0, 0.6747], ["O", "8j", 0.1553, 0.2504, 0.0776], ["O", "8j", 0.1589, 0.2609, 0.5788]], "relaxed_in": "r²SCAN", "starting_structure": "a calculated one from the Alexandria database"}, "ground_state": {"method": "r²SCAN", "program": "our DFT code", "energy_above_hull_meV_per_atom": 22}, "notes_on_the_results": {"notes": ["By their coarse meshes of k-points, the list's energies can be several meV off.", "Spins are parallel out to 2.86 Å, and opposed in all of the Ta–Ta pairs at 3.22 Å. The spins form (1 1 −1) layers 2.2 to 2.5 Å apart, two up and two down.", "This is the lowest state found from 13 collinear starts. The list's distances and energies, per Ta, are from rougher runs with fewer k-points, on the structure relaxed from parallel spins. With the two compared states relaxed and with the full k-points, this state lies 11.4 meV per Ta below parallel spins. The list leaves out further states, from 0.0 up.", "Where a spin is spread over several atoms, as here, the gap in r²SCAN was typically about half of HSE06's in our tests."]}}